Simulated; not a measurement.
{"formula": "NaSr2BiS4", "space_group": "Imma", "property": "spin–orbit splittings at the band edges", "method": {"name": "r²SCAN with spin–orbit coupling", "program": "dft", "known_error": "In our tests on 11 semiconductors with no atom heavier than tellurium, r²SCAN's split-off energies were typically 5% under the measured ones (in Carrier and Wei, arXiv:cond-mat/0403409), while its gaps are usually too narrow, and its spin splittings have had only one test against measurement (Sakano et al., arXiv:1205.3005)."}, "notes": ["The bands, and so the gap, were made self-consistent with spin–orbit coupling, with no atom moved.", "The crystal has an inversion, which with time reversal keeps every level twofold, so no band's spins are split.", "Coordinates of k are in the reciprocal axes of the conventional cell.", "The remaining notes are on the crystal's structure and ground state.", "Without spin–orbit coupling, the gap in r²SCAN+rVV10 of a compound of Pb, Bi or Po can be far wider than the real one, as it is in PbTe and Bi₂Te₃.", "With spin–orbit coupling a gap in r²SCAN+rVV10 is usually too narrow, so it needn't be nearer the real one than the gap without."], "structure": {"cell": {"a": 8.257, "b": 8.379, "c": 11.624}, "sites": [["Na", "4a", 0, 0, 0], ["Sr", "4b", 0, 0, 0.5], ["Sr", "4c", 0.25, 0.25, 0.25], ["Bi", "4d", 0.25, 0.25, 0.75], ["S", "8h", 0, 0.0108, 0.7534], ["S", "8i", 0.2514, 0.25, 0.5063]], "relaxed_in": "r²SCAN+rVV10", "starting_structure": "a calculated one from the Alexandria database"}, "values": {"r²SCAN_gap_without_the_coupling_eV": 2.18, "r²SCAN_gap_with_the_coupling_eV": 1.65, "valence_top_at": "Γ", "conduction_bottom_at": "zone-boundary point k = (0, 0.5, 0.5)", "valence_spin_splitting_meV": 0, "valence_spin_splitting_coefficient_α_eV_Å": 0, "conduction_spin_splitting_meV": 0, "conduction_spin_splitting_coefficient_α_eV_Å": 0}, "ground_state": {"method": "r²SCAN+rVV10", "program": "dft", "energy_above_hull_meV_per_atom": 46, "magnetic_order": "none"}, "notes_on_the_results": {"notes": ["Without the coupling, neither edge is a threefold level that lies clear of the other bands, so no split-off energy is given."]}, "run_times": {"this_property": ["r²SCAN single point, 2 runs (16 atoms): 4 s (3×3×3 k-mesh) and 11 s (5×5×5 k-mesh) on 4 vCPUs (AMD EPYC).", "r²SCAN single point with band energies (16 atoms, 3×3×3 k-mesh, bands at 55 k-points): 5 s on 16 vCPUs (AMD EPYC).", "r²SCAN single point with band energies (16 atoms, 3×3×3 k-mesh, bands at 29 k-points): 10 s on 4 vCPUs (AMD EPYC).", "r²SCAN+SOC single point with band energies (16 atoms, 3×3×3 k-mesh, with a search for the band edges over many further k-points): 6 s on 16 vCPUs (AMD EPYC).", "Together these used 4.6 vCPU-minutes."]}}